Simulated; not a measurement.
{"title": "SF₆ breaking its S–F bond, on bare Ni(100)", "sort": "an etchant's dissociation", "process": "chemical etching, by neutral molecules or atoms in a vacuum, with no ions, light or solvent", "equation": "the surface + SF₆(g) → 2 F (each on 2 Ni) + SF₄ (on 2 Ni), where S65–F70 is stretched by over a fifth, where the SF₄ is held only through its F, with no bond from its S to the surface", "notation": "A star marks an atom that is bound to the rest of the solid, a dot a dangling bond, and (g) one molecule or atom in the gas.", "surface": "bare Ni(100).", "molecules": ["SF₆, sulfur hexafluoride"], "series": [{"series": "A molecule breaks one of its bonds on a bare surface (the surface: bare Ni(100))", "what_changes": "the etchant", "here": "SF₆"}, {"series": "A molecule breaks one of its bonds on a bare surface (the etchant: SF₆)", "what_changes": "the surface and its site", "here": "bare Ni(100)"}], "method": {"slab": "The slab was cut from the bulk crystal, with 4 atomic layers. The lowest 2 are held at the bulk's places. For this record DFT relaxed all but the 32 held atoms of the slab's 64 (Ni₆₄), in a periodic cell of 9.80 by 9.80 Å at 90° (0.96 nm²) that is 25 Å high.", "dft": "Plane-wave PAW DFT, with a cutoff of 570 eV (around which the plane waves fade out), a 3×3 mesh of k-points centred on Γ, Gaussian smearing of 0.2 eV and a dipole correction. Each gas is one molecule in a box, at the same cutoff. Structures were converged on r²SCAN+rVV10's own forces, to 0.03 eV/Å unless a doubt says otherwise, by our optimiser, in which a learned potential only chooses the next point. Each energy is then a single point with a search for lower electronic states, magnetic ones included. That search keeps the metal's magnetic order.", "search": "Paths were searched with the potential PET-MAD (PET-MAD-S 1.6, learned from r²SCAN without spin), with D3(BJ) added. From 3 choices of reacting atoms it relaxed 97 poses with the bonds half made, tried to climb from 4 of them to saddles, and drove the bonds from 10 other starts, and found 7 paths, repeats included. The choices were of these sorts: with only F drawn to Ni; with F drawn to Ni and S to Ni. 5 of the lowest paths were then tried in DFT. The record gives one that runs downhill from the gas if there is one, and otherwise the lowest, preferring those without side reactions. Each saddle has a negative curvature in DFT, and was followed down on both sides. A lower path, or another reaction altogether, may exist. Any barrier between the gas and the path's start wasn't searched for in DFT. Beside those counts, a second search from 20 new starts, with another learned potential, offered DFT two further paths. The path that is given came from it. The lowest product was sought from poses of the whole gas, and then by 689 relaxations in another learned potential, with the fragments set down at random sites or as in like cases' products. DFT relaxed 3 of the forms that those searches gave, and 1 more, built by rule from this or like cases' products. The times that are listed leave out those searches' runs on the potentials.", "zero_point_terms": "They are harmonic, from the vibrations of 9 atoms at and around the reacting bonds, with all the others held.", "warnings": "The optimiser's points go through the program's interface for dynamics, which can warn of a trajectory's energy whenever the search jumps to an unrelated structure. A real change of electronic state at a given structure shows against its single point, and is then listed as a doubt."}, "known_errors": ["This sort of step hasn't been checked against measurements. Where 17 saddles from the same search were set against experiments, mostly for small molecules on silicon and metals, r²SCAN+rVV10's energy from the gas was off by 0.38 eV on average (70% of their mean size), and too low in 16. In a related check of 14 measured bonds of H, O, Cl and I atoms to metals, r²SCAN+rVV10 overbound by a mean 12% (28% in the four with a halogen), where RPBE erred by 5%.", "In a random 44 steps with a whole barrier, a harder search from another seed moved that by a mean 0.04 eV (3%), and lowered no highest saddle by over 0.05 eV, but in two it found only a barrier 0.3 or 0.5 eV (5 or 48%) higher. Of eight with a partial or stray path, it lowered one by 1.05 eV (75% of those barriers' mean). Of 11 with no barrier, it gave a saddle in one. ", "Energies are electronic ones, extrapolated to no smearing, with no zero-point, thermal or entropy terms and no spin–orbit coupling. They hold for this slab and coverage, and the slab's size wasn't varied for this case."], "doubts": ["Some of these results are doubtful; see the notes after them."], "reacting_bonds": {"mechanism_searched": "One S–F bond parts. The halves were drawn towards open atoms of the surface, but are free to end anywhere, or to part further.", "site_and_mechanism": "with F drawn to Ni and S to Ni", "bonds_to_break": ["F66–S65"], "pairs_that_the_search_drew_together": ["Ni49–F66", "Ni50–S65"]}, "outcome": "One saddle was found on the path. The lowest product found with the following fragments is 3 F (each on 2 Ni) + SF₃ (on 4 Ni). DFT also met a lower product, in which more of the gas's bonds have parted, for a reaction energy of -7.19 eV in r²SCAN+rVV10. A separate search gave no usable product with just one of the gas's bonds parted.", "values": [{"quantity": "barrier", "definition": "The energy of the saddle less that of the path's start.", "eV": {"r²SCAN+rVV10": 0.28, "rev-vdW-DF2": 0.19, "RPBE": 0.43}, "agreement": "The slab's 2 methods with dispersion span 0.09 eV, or 32% of r²SCAN+rVV10's value.", "zero_point_term_to_add_eV": {"r²SCAN+rVV10": -0.13}}, {"quantity": "saddle's energy from the gas", "definition": "The energy of the saddle less that of the reactants apart. It's negative where the saddle lies below the gas's level.", "eV": {"r²SCAN+rVV10": 0.0, "rev-vdW-DF2": 0.01, "RPBE": 0.61}, "agreement": "The slab's 2 methods with dispersion span 0.01 eV.", "zero_point_term_to_add_eV": {"r²SCAN+rVV10": -0.13}}, {"quantity": "reverse barrier", "definition": "The energy of the saddle less that of the path's end.", "eV": {"r²SCAN+rVV10": 3.37, "rev-vdW-DF2": 2.61, "RPBE": 2.3}, "agreement": "The slab's 2 methods with dispersion span 0.76 eV, or 23% of r²SCAN+rVV10's value.", "zero_point_term_to_add_eV": {"r²SCAN+rVV10": 0.04}}, {"quantity": "largest rise", "definition": "Each method's own largest rise from one state to a later one, between the reactants and the products, among the states that it calculated. In r²SCAN+rVV10 it's from the path's start to the saddle.", "eV": {"r²SCAN+rVV10": 0.28, "rev-vdW-DF2": 0.19, "RPBE": 0.61}, "agreement": "The slab's 2 methods with dispersion span 0.09 eV, or 32% of r²SCAN+rVV10's value.", "zero_point_term_to_add_eV": {"r²SCAN+rVV10": -0.13}}, {"quantity": "adsorption energy", "definition": "The energy of the path's start less that of the reactants apart. It's negative where the gas binds, before it reacts. Only places near the reacting sites were searched.", "eV": {"r²SCAN+rVV10": -0.27, "rev-vdW-DF2": -0.18, "RPBE": 0.18}, "zero_point_term_to_add_eV": {"r²SCAN+rVV10": 0.0}}, {"quantity": "reaction energy", "definition": "The energy of the path's end less that of the reactants apart. It's negative where the step releases energy. The product is the minimum in which this path ends, and may not be the lowest.", "eV": {"r²SCAN+rVV10": -3.36, "rev-vdW-DF2": -2.6, "RPBE": -1.7}, "zero_point_term_to_add_eV": {"r²SCAN+rVV10": -0.16}}, {"quantity": "reaction energy to the lowest product found", "definition": "The energy of a further splitting, to the lowest product found, which DFT relaxed from a start that was built by rule from this or a like case's product. No path to that product was calculated. This case's series take this value. In it S65 is bonded to F70, F71, F68 and Ni57; F66 is bonded to Ni64 and Ni52; F67 is bonded to Ni54 and Ni55; F68 is bonded to S65 and Ni53; F69 is bonded to Ni51 and Ni50.", "eV": {"r²SCAN+rVV10": -5.93, "rev-vdW-DF2": -4.6, "RPBE": -3.4}}], "rate_constants": {"about": "log₁₀ of rates in s⁻¹ over one saddle at one site, by harmonic transition-state theory. Each takes its method's energies, and r²SCAN+rVV10's quantum vibrations of the atoms that the zero-point terms cover, with those under 50 cm⁻¹ raised to that. The spread is that of the methods with dispersion. It isn't the whole error, since tunnelling, other paths, anharmonic motion and the other atoms' entropy are left out. None is given where a barrier is too low for the theory, or from a molecule that the method binds by under 3kT. They haven't been checked against measurements, and aren't rates of growth or etching.", "tables": [{"of": "From the gas over the saddle. It's for a free site and an ideal gas at 1 Torr, and holds while adsorbed molecules mostly desorb again. None is given where they would mostly fill the site.", "rates": [{"celsius": 25, "log10_per_second": {"r²SCAN+rVV10": 4.2, "rev-vdW-DF2": 4.1, "RPBE": -5.9}, "spread_in_decades": 0.1}, {"celsius": 250, "log10_per_second": {"r²SCAN+rVV10": 4.2, "rev-vdW-DF2": 4.2, "RPBE": -1.6}, "spread_in_decades": 0.0}, {"celsius": 600, "log10_per_second": {"r²SCAN+rVV10": 4.5, "rev-vdW-DF2": 4.5, "RPBE": 1.0}, "spread_in_decades": 0.0}]}, {"of": "From the path's start over the saddle. The molecule can desorb instead, so this doesn't rank gases by how readily they react.", "rates": [{"celsius": 25, "log10_per_second": {"r²SCAN+rVV10": 10.4, "rev-vdW-DF2": null, "RPBE": null}}, {"celsius": 250, "log10_per_second": {"r²SCAN+rVV10": 11.9, "rev-vdW-DF2": null, "RPBE": null}}]}, {"of": "Backwards from the path's end over the saddle.", "rates": [{"celsius": 25, "log10_per_second": {"r²SCAN+rVV10": -45.3, "rev-vdW-DF2": -32.4, "RPBE": -27.3}, "spread_in_decades": 12.9}, {"celsius": 250, "log10_per_second": {"r²SCAN+rVV10": -20.7, "rev-vdW-DF2": -13.3, "RPBE": -10.4}, "spread_in_decades": 7.4}, {"celsius": 600, "log10_per_second": {"r²SCAN+rVV10": -7.6, "rev-vdW-DF2": -3.2, "RPBE": -1.5}, "spread_in_decades": 4.4}]}]}, "states": {"about": "All of these are r²SCAN+rVV10's, unless a key names another method. An atom's number is its place in the cell, and a bonded neighbour is any atom within about 1.3 times the sum of the covalent radii, which at a saddle can be a mere contact. Energies count from the surface before the step, with any arriving gas far away. An imaginary wavenumber is from DFT's curvature along a direction that the optimiser's model gave, so its size is a lower limit. Atoms' moments are Hirshfeld's. Where a molecule has no bound empty level, its LUMO is a state of its box. A d band's centre is taken from 10 eV below the Fermi level to 5 eV above. The dipole is the whole cell's, and is positive where its positive end is on top.", "in_order": [{"state": "the surface before the step", "is": "a minimum", "bonded_neighbours_Å": {"Ni49": "8 Ni at 2.41 to 2.45", "Ni50": "8 Ni at 2.41 to 2.45"}, "bader_charges_e": {"Ni49": -0.01, "Ni50": -0.01}, "moments_muB": {"cell": 48.78, "Ni49": 0.77, "Ni50": 0.78}, "work_function_eV": 5.03, "d_band_centres_from_the_fermi_level_eV": {"Ni49": -1.77, "Ni50": -1.77}, "cell's_moment_by_method_muB": {"r²SCAN+rVV10": 48.8, "rev-vdW-DF2": 42.5, "RPBE": 43.7}, "dipole_e_Å": 0.0}, {"state": "the arriving gas", "is": "a molecule of SF₆", "lengths_Å": {"F66–S65": 1.57}, "bonded_neighbours_Å": {"S65": "F67 1.57, F71 1.57, F69 1.57, F70 1.57, F66 1.57, F68 1.57", "F66": "S65 1.57"}, "bader_charges_e": {"S65": 4.15, "F66": -0.69}, "homo_lumo_gap_eV": {"r²SCAN+rVV10": 8.23}}, {"state": "the path's start", "is": "a minimum", "energy_eV": -0.27, "lengths_Å": {"F66–S65": 1.58, "Ni49–F66": 3.0, "Ni50–S65": 4.17}, "bonded_neighbours_Å": {"Ni49": "8 Ni at 2.40 to 2.46", "Ni50": "8 Ni at 2.40 to 2.46", "S65": "F71 1.57, F68 1.57, F67 1.57, F70 1.58, F69 1.58, F66 1.58", "F66": "S65 1.58"}, "bader_charges_e": {"Ni49": 0.02, "Ni50": 0.01, "S65": 4.13, "F66": -0.71, "sum over the atoms from the gas": -0.06}, "moments_muB": {"cell": 48.77, "Ni49": 0.78, "Ni50": 0.78, "S65": 0.0, "F66": -0.01}, "work_function_eV": 4.86, "dipole_e_Å": 0.09}, {"state": "the saddle", "is": "a saddle", "energy_eV": 0.0, "lengths_Å": {"F66–S65": 1.73, "Ni49–F66": 2.12, "Ni50–S65": 3.59}, "imaginary_wavenumber_per_cm": 432, "bonded_neighbours_Å": {"Ni49": "F66 2.12, 8 Ni at 2.41 to 2.60", "Ni50": "F69 2.12, 8 Ni at 2.40 to 2.60", "S65": "F68 1.57, F71 1.57, F67 1.60, F70 1.61, F66 1.73, F69 1.73", "F66": "S65 1.73, Ni49 2.12"}, "bader_charges_e": {"Ni49": 0.17, "Ni50": 0.17, "S65": 3.49, "F66": -0.61, "sum over the atoms from the gas": -0.38}, "moments_muB": {"cell": 48.73, "Ni49": 0.84, "Ni50": 0.84, "S65": -0.07, "F66": -0.02}, "work_function_eV": 4.89, "dipole_e_Å": 0.08, "other_bonds_since_the_reactants": "Ni50–F69 formed"}, {"state": "the path's end", "is": "a minimum", "energy_eV": -3.36, "lengths_Å": {"F66–S65": 2.72, "Ni49–F66": 1.94, "Ni50–S65": 3.05}, "bonded_neighbours_Å": {"Ni49": "F66 1.94, 8 Ni at 2.36 to 2.53", "Ni50": "F69 1.94, 8 Ni at 2.36 to 2.53", "S65": "F71 1.55, F68 1.55, F67 1.58, F70 2.06", "F66": "Ni49 1.94, Ni52 1.98"}, "bader_charges_e": {"Ni49": 0.24, "Ni50": 0.24, "S65": 2.65, "F66": -0.72, "sum over the atoms from the gas": -1.49}, "moments_muB": {"cell": 49.63, "Ni49": 0.85, "Ni50": 0.85, "S65": -0.02, "F66": 0.05}, "work_function_eV": 4.64, "dipole_e_Å": 0.21, "other_bonds_since_the_reactants": "Ni50–F69, Ni51–F69, Ni52–F66, Ni61–F70 and Ni62–F70 formed, and S65–F69 parted"}]}, "structures": {"about": "Positions in Å of the reacting groups and the atoms that hold them, with the vacuum along +z. The minima and saddles are r²SCAN+rVV10's. The slab is periodic in its plane, so two bonded atoms may be printed a cell apart.", "the path's start": "Ni49 4.90 4.90 11.16; Ni50 4.90 7.35 11.17; Ni51 4.90 9.80 11.17; Ni52 4.90 2.45 11.17; Ni61 2.45 4.90 11.17; Ni62 2.45 7.36 11.17; S65 4.37 6.13 15.11; F66 5.16 5.16 14.15; F67 5.67 6.34 15.96; F68 3.97 4.91 16.01; F69 4.77 7.36 14.20; F70 3.06 5.92 14.25; F71 3.58 7.10 16.07", "the saddle": "Ni49 4.89 4.83 11.26; Ni50 4.90 7.43 11.26; Ni51 4.90 9.83 11.15; Ni52 4.90 2.43 11.15; Ni61 2.42 4.89 11.16; Ni62 2.42 7.36 11.16; S65 4.77 6.11 14.61; F66 5.02 4.92 13.38; F67 6.36 6.17 14.83; F68 4.63 4.97 15.68; F69 4.94 7.32 13.38; F70 3.19 6.06 14.29; F71 4.55 7.24 15.68", "the path's end": "Ni49 4.94 4.94 11.23; Ni50 4.93 7.31 11.23; Ni51 4.89 9.84 11.31; Ni52 4.89 2.42 11.31; Ni61 2.41 4.85 11.24; Ni62 2.41 7.40 11.24; S65 4.15 6.10 13.92; F66 4.93 3.76 12.76; F67 5.48 6.08 14.76; F68 3.50 4.95 14.74; F69 4.94 8.50 12.76; F70 2.37 6.12 12.87; F71 3.53 7.26 14.73"}, "notes_on_the_results": {"doubts": ["By the path's end, S65–F69 parted too. The search didn't ask for that, and the energies include it."]}, "run_times": ["search for the step's paths with the learned potential PET-MAD and D3(BJ) (71 atoms): 3,402 s on 16 vCPUs (AMD EPYC).", "starts for a second search with the learned potential PET-MAD and D3(BJ) (71 atoms): 412 s on 8 vCPUs (AMD EPYC).", "searches for saddles and their ends with a learned potential, and not DFT (71 atoms): 125 s on one shared H100.", "single points on a second search's paths with the learned potential PET-MAD and D3(BJ) (71 atoms): 40 s on 4 vCPUs (AMD EPYC).", "r²SCAN+rVV10 relaxation, with the learned potential PET-MAD choosing the steps, 7 runs (64 to 71 atoms): 2,020 to 4,474 s each on 16 vCPUs (AMD EPYC, AMD EPYC 9755, Intel Xeon, Intel Xeon 6975P-C).", "r²SCAN+rVV10 single point, with a search for lower electronic states, 10 runs (64 to 71 atoms): 1,196 to 4,083 s each on 16 vCPUs (AMD EPYC, AMD EPYC 9755, Intel Xeon, Intel Xeon 6975P-C, Intel Xeon Platinum 8488C).", "r²SCAN+rVV10 relaxation of a molecule in the DFT code, with the learned potential PET-MAD choosing the steps (7 atoms): 19 s on 8 vCPUs (AMD EPYC).", "r²SCAN+rVV10 single point of a molecule in the DFT code, with a search for lower electronic states (7 atoms): 17 s on 8 vCPUs (AMD EPYC).", "r²SCAN+rVV10 search for saddles and their ends in the DFT code, with the learned potential PET-MAD choosing the steps (71 atoms): 30,201 s on 16 vCPUs (Intel Xeon).", "rev-vdW-DF2 single point, with a search for lower electronic states, 2 runs (64 to 71 atoms): 229 to 452 s each on 16 vCPUs (AMD EPYC, AMD EPYC 9755).", "RPBE single point, with a search for lower electronic states, 2 runs (64 to 71 atoms): 263 to 521 s each on 16 vCPUs (AMD EPYC 9755, Intel Xeon).", "rev-vdW-DF2 single point of a molecule in the DFT code, with a search for lower electronic states (7 atoms): 13 s on 8 vCPUs (AMD EPYC).", "RPBE single point of a molecule in the DFT code, with a search for lower electronic states (7 atoms): 8 s on 8 vCPUs (AMD EPYC).", "rev-vdW-DF2 single points on 3 structures in the DFT code, with a search for lower electronic states (71 atoms): 563 s on 16 vCPUs (AMD EPYC).", "RPBE single points on 3 structures in the DFT code, with a search for lower electronic states (71 atoms): 539 s on 16 vCPUs (AMD EPYC).", "r²SCAN+rVV10 force constants by finite differences in the DFT code, 4 runs (64 to 71 atoms): 5,098 to 8,208 s each on 16 vCPUs (AMD EPYC, Intel Xeon, Intel Xeon 6975P-C).", "r²SCAN+rVV10 force constants by finite differences in the DFT code (7 atoms): 94 s on 8 vCPUs (AMD EPYC)."]}